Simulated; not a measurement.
{"formula": "Cs4SbBr", "space_group": "C2/c", "property": "orbital make-up of the electronic states", "method": {"name": "r²SCAN+rVV10, with Löwdin's projections of the states", "program": "our DFT code", "known_error": "In our tests on 61 crystals, our DFT code and VASP agreed within 0.05 eV on a centre and 1 point on a share nine times in ten, but another choice of orbitals often changes a share by 10 to 60% of itself, and typically moves a centre by 0.1 eV, or by 0.3 for an early metal's d and 0.7 for a metal's p."}, "notes": ["Our DFT code projects the states on free atoms' orbitals, made orthogonal by Löwdin's method, and our own script averages over energy, so counts and shares are approximate.", "A shell's centre is the mean energy of the middle 80% of its filled states, over all its element's atoms, and its marks are the means around their 10% and 90% points. Its count includes its share of the bonds, so a formally empty shell has one too.", "Energies are from the valence-band top, and states are counted down to −17 eV. A shell may have gaps between its marks, so its centre is a mean and needn't be a level. Weight in a distant band can pull a mark far out, and the centre too.", "The shares of the highest filled and the lowest empty state are means over any states that are degenerate with them. Those within 0.3 eV can differ, since a flatter band nearby can outweigh that state.", "The empty d shell of Cs isn't projected on, so the other atoms' shares take in part of that weight.", "These states are calculated without spin–orbit coupling, which would split Br 4p, Cs 5p and Sb 5p."], "caution": "Some of these results are doubtful; see the notes after them.", "values": {"filled_shells": {"Cs 5p": {"electrons_per_atom": 6.0, "centre_eV": -10.0, "lower_mark_eV": -10.4, "upper_mark_eV": -9.7}, "Sb 5s": {"electrons_per_atom": 1.8, "centre_eV": -7.1, "lower_mark_eV": -7.7, "upper_mark_eV": -7.0}, "Sb 5p": {"electrons_per_atom": 4.7, "centre_eV": -0.29, "lower_mark_eV": -0.6, "upper_mark_eV": -0.1}, "Br 4p": {"electrons_per_atom": 5.8, "centre_eV": -4.13, "lower_mark_eV": -4.5, "upper_mark_eV": -3.5}}, "shares_within_0.3_eV_of_the_valence_band_top_percent": {"Sb 5p": 84, "the rest": 16}, "shares_within_0.3_eV_of_the_conduction_band_bottom_percent": {"Sb 5p": 12, "Sb 5s": 9, "Br 4p": 1, "the rest": 78}, "shares_of_the_highest_filled_state_percent": {"Sb 5p": 91, "the rest": 9}, "shares_of_the_lowest_empty_state_percent": {"Sb 5s": 11, "Sb 5p": 3, "the rest": 86}}, "structure": {"cell": {"a": 10.867, "b": 16.473, "c": 7.6, "beta": 115.39}, "sites": [["Cs", "8f", 0.1214, 0.1742, 0.0821], ["Cs", "8f", 0.1943, 0.4366, 0.3082], ["Sb", "4e", 0, 0.6381, 0.25], ["Br", "4e", 0, -0.0035, 0.25]], "relaxed_in": "r²SCAN+rVV10", "starting_structure": "a calculated one from the Alexandria database"}, "ground_state": {"method": "r²SCAN+rVV10", "program": "our DFT code", "energy_above_hull_meV_per_atom": 66, "magnetic_order": "none"}, "notes_on_the_results": {"notes": ["The highest energy at which Cs 5p holds most of the states is −9.63 eV, and the next band begins 2.40 eV above that.", "The rest of the states lies in shells that aren't named, such as most elements' outer s, or in no orbital, as between the atoms. At the conduction-band bottom it is so large that the named shells are a poor description. Most metals' empty p shells aren't projected on, so their neighbours' counts and shares take in part of that weight.", "The remaining notes are on the crystal's structure and ground state.", "The crystal's relaxation moved far from the starting structure.", "In r²SCAN+rVV10, a gap as narrow as this crystal's is often half the real one, or less."]}, "run_times": {"this_property": ["Our DFT code, r²SCAN+rVV10 single point with density of states (12 atoms, 80 k-points, 392-point k-mesh for the density of states): 96 s on 16 vCPUs (Intel Xeon)."]}}